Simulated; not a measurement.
{"formula": "Ca3USc2As6", "space_group": "C2/m", "property": "Bader charges", "method": {"name": "r²SCAN, with Bader's analysis of the density", "program": "our DFT code", "known_error": "In our tests on over 100 crystals, our DFT code's and VASP's mean charges of an element differed by 0.01 e in the median, and by about 0.3 e at most, in perchlorates, where our DFT code's match a calculation with all the electrons."}, "notes": ["A Bader charge is not an oxidation state: in a salt it's usually smaller, and in an alloy it also counts how the atoms share the space.", "Our own script averages the atoms' charges, and gives any maximum of the density on a bond between two like atoms of a non-metal or metalloid to those atoms.", "The values leave out spin–orbit coupling.", "The remaining notes are on the crystal's structure and ground state.", "With spin–orbit coupling a gap in r²SCAN is usually too narrow, so it needn't be nearer the real one than the gap without."], "values": {"mean_charges_e": {"Ca": 1.43, "U": 1.74, "Sc": 1.7, "As": -1.57}, "mean_basin_volumes_Å3": {"Ca": 14.0, "U": 19.8, "Sc": 11.5, "As": 33.6}}, "structure": {"cell": {"a": 6.987, "b": 12.097, "c": 7.165, "beta": 108.91}, "sites": [["Ca", "2a", 0, 0, 0], ["Ca", "4g", 0, 0.3318, 0], ["U", "2d", 0, 0.5, 0.5], ["Sc", "4h", 0, 0.1663, 0.5], ["As", "4i", 0.2453, 0, 0.7227], ["As", "8j", 0.2392, 0.3352, 0.7239]], "relaxed_in": "r²SCAN", "starting_structure": "a calculated one from the Alexandria database"}, "ground_state": {"method": "r²SCAN", "program": "our DFT code", "energy_above_hull_meV_per_atom": 36, "magnetic_order": "none"}, "notes_on_the_results": {"notes": ["The remaining notes are on the crystal's structure and ground state.", "At its size, the gap in r²SCAN is typically 20 to 40% too narrow, by our tests, and can be under half the real one."]}, "run_times": {"this_property": ["Our DFT code, r²SCAN single point with Bader charges (12 atoms, 135 k-points): 63 s on 4 vCPUs (Intel Xeon)."]}}